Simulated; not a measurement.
{"formula": "Ir4Sn3Si", "space_group": "Pm", "property": "relaxed structure and formation energy", "method": {"name": "r²SCAN", "program": "our DFT code", "known_error": "On alloys and other crystals with few anions or none in our tests, it missed measured formation enthalpies by 0.05 eV per atom and volumes by 1.5% on average. Its competing phases and elements may have used any of our builds. Put on one zero, their energies agreed within 0.13 meV per atom in nine of ten, but about one magnetic run in fifty ended in another state."}, "notes": ["A learned potential took the relaxation's first steps, and DFT finished it. No distortion of lower symmetry was looked for, except any that an order of spins or orbitals brings, so the crystal may be unstable against one.", "The values with spin–orbit coupling rest on a further run, with no atom moved. All the others leave it out. In our tests on six compounds, our DFT code and VASP differed by 0.01 eV per atom on average in the coupling's effect on the formation energy.", "The hull is built from a list of measured and predicted phases of these elements, in the same method. Most of those were relaxed by a learned potential and then loosely by DFT, which in a few left the potential's cell as it was.", "In our tests the cohesive energies of 22 transition metals missed by 0.4 eV per atom on average, and a compound carries its elements' errors in proportion.", "The states at the Fermi level are averaged over about 0.1 eV.", "A label such as Ir1 counts that element's sites, in the structure's order.", "The formation energy is relative to fcc Ir, grey Sn and diamond Si.", "Our list of phases has no other structure of this formula, so none was compared.", "r²SCAN puts grey tin, the reference for Sn, about 0.1 eV per atom too far below white tin, the metal (against the real difference in Mehl et al., arXiv:2010.07168). So a metal's formation energy can be about 0.1 eV too high for each Sn atom, as our fit to measured intermetallics also finds, with a wide scatter. That changes its energy above the hull only where elemental Sn is a competing phase."], "structure": {"cell": {"a": 5.702, "b": 3.857, "c": 6.585, "beta": 90.39}, "sites": [["Ir", "1a", 0, 0, 0], ["Ir", "1a", 0.4715, 0, 0.9626], ["Ir", "1b", 0.0018, 0.5, 0.5004], ["Ir", "1b", 0.4722, 0.5, 0.5588], ["Sn", "1a", 0.2716, 0, 0.3323], ["Sn", "1a", 0.7651, 0, 0.6591], ["Sn", "1b", 0.7117, 0.5, 0.1709], ["Si", "1b", 0.2038, 0.5, 0.8454]], "relaxed_in": "r²SCAN", "before_relaxation": {"source": "a calculated one from the Open Quantum Materials Database", "space_group": "Pm", "cell": {"a": 5.768, "b": 3.843, "c": 6.647, "beta": 90.51}, "sites": [["Ir", "1a", 0, 0, 0], ["Ir", "1a", 0.4688, 0, 0.9558], ["Ir", "1b", 0.0018, 0.5, 0.4918], ["Ir", "1b", 0.471, 0.5, 0.5606], ["Sn", "1a", 0.2774, 0, 0.3286], ["Sn", "1a", 0.7697, 0, 0.658], ["Sn", "1b", 0.7082, 0.5, 0.1672], ["Si", "1b", 0.199, 0.5, 0.8406]]}}, "values": {"formation_energy_eV_per_atom": -0.303, "energy_above_hull_meV_per_atom": 92, "cohesive_energy_eV_per_atom": 5.67, "band_gap_eV": 0.0, "states_at_fermi_level_per_eV_per_atom": 0.37, "unenhanced_sommerfeld_coefficient_mJ_per_K2_per_mol_of_atoms": 0.87, "density_g_per_cm3": 13.22, "volume_Å3_per_atom": 18.1, "magnetic_order": "none", "formation_energy_with_spin_orbit_eV_per_atom": -0.275, "band_gap_with_spin_orbit_eV": 0.0, "states_at_fermi_level_with_spin_orbit_per_eV_per_atom": 0.39, "dimensions_of_bonding": 3, "is_polar": true, "nearest_neighbours_Å": {"Ir–Si": 2.44, "Ir–Sn": 2.58}, "neighbours": {"Ir1 and Ir2": "2 Si at 2.47 to 2.57 Å, 4 Sn at 2.61 to 2.78 Å and 2 Ir at 2.70 to 3.02 Å", "Ir3 and Ir4": "1 Si at 2.44 to 2.54 Å, 5 Sn at 2.58 to 2.90 Å and 2 Ir (1 at 2.71 and 1 at 3.05 Å)", "Sn1": "6 Ir at 2.67 to 2.71 Å and 2 Sn at 3.34 Å", "Sn2": "6 Ir at 2.58 to 2.63 Å [distorted trigonal prism]", "Sn3": "6 Ir at 2.72 to 2.90 Å and 2 Sn at 3.34 Å", "Si": "6 Ir at 2.44 to 2.57 Å [distorted trigonal prism]"}, "shortest_distances_of_other_pairs_Å": {"Sn–Si": 3.38, "Si–Si": 3.86}, "lowest_mixture_of_other_formulas": [{"formula": "IrSn", "space_group": "P6_3/mmc", "share_of_atoms": 0.5, "formation_energy_eV_per_atom": -0.253, "structure_is_from": "the Materials Project"}, {"formula": "Ir3Si2", "space_group": "P-3m1", "share_of_atoms": 0.312, "formation_energy_eV_per_atom": -0.68, "structure_is_by_analogy": true}, {"formula": "IrSn2", "space_group": "Fm-3m", "share_of_atoms": 0.188, "formation_energy_eV_per_atom": -0.298, "structure_is_from": "the Materials Project"}], "energy_above_that_mixture_meV_per_atom": 92}, "notes_on_the_results": {"notes": ["No lower state came from starting with parallel spins."]}, "run_times": {"relaxation_and_ground_state": ["The learned potential PET-MAD, first guess at the structure, which DFT may not use (8 atoms): 12 s on 4 vCPUs (Intel Xeon).", "Our DFT code, r²SCAN single point, 4 runs (8 atoms): from 11 s (216 k-points, light settings) to 21 s (216 k-points, spin-polarised, light settings) on 4 vCPUs (AMD EPYC), summing to 62 s.", "Our DFT code, r²SCAN single point (8 atoms, 588 k-points): 9 s on 16 vCPUs (AMD EPYC).", "Our DFT code, r²SCAN relaxation, 2 runs (8 atoms): 16 s (588 k-points, 5 steps) and 18 s (280 k-points, 8 steps) on 16 vCPUs (AMD EPYC).", "Our DFT code, r²SCAN single point with band energies (8 atoms, 300 k-points, bands at 395 k-points): 19 s on 16 vCPUs (Intel Xeon).", "Our DFT code, r²SCAN single point with density of states (8 atoms, 144 k-points, 1,152-point k-mesh for the density of states): 13 s on 16 vCPUs (AMD EPYC).", "Our DFT code, r²SCAN+SOC single point with density of states (8 atoms, 144 k-points, 1,152-point k-mesh for the density of states): 47 s on 16 vCPUs (AMD EPYC).", "Together these used 37 vCPU-minutes."]}}